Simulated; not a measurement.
{"title": "Diffusion of Ca through CsCl-type RuSi, by Ru vacancies", "series": ["Ca in silicides, on a metal's site", "Guests in CsCl-type RuSi, on the Ru site"], "method": "Plane-wave PAW DFT in our DFT code, in a neutral periodic cell of the ideal crystal, of fixed size, at 0 K, with no zero-point energy or spin–orbit coupling. The learned potential PET-OMat-S 1.0 proposed starting structures, and gives none of the values. r²SCAN relaxed them with quicker settings: a 2×2×2 k-mesh, a smearing of 0.2 eV, coarser grids, larger cores for a host's late metals, and plane waves that fade out around 390 eV. r²SCAN's energies are single points at those structures, on a 6×6×6 mesh (interpolated from a coarser one) with that cutoff at 450 eV and a search for lower electronic and magnetic states, and are extrapolated from a smearing of 0.1 eV to none. PBEsol, RPBE and optB86b-vdW gave single points on the coarse mesh, with spin only where r²SCAN has moments and with those structures stretched to each one's own lattice, and take r²SCAN's correction for the mesh.", "search": "The potential found 8 forms and tried 55 paths between them. r²SCAN then made 10 relaxations, screened the saddles that could matter by single points, and made 7 climbing-image elastic bands, from bent starts. No saddle's vibrations were calculated. The search allows one vacancy, within 5.3 Å of the guest, and at most one host atom on a wrong site, so it leaves out clusters of vacancies. This is diffusion through the perfect lattice, while in a real film grain boundaries are often much faster.", "definitions": "The migration barrier is the highest saddle of the lowest path found on which the guest can travel without end, over the defect's lowest form. The pair has to travel as a whole, so the vacancy must also get round the guest, or leave it and come back. A binding energy is positive where the two attract. The activation energies are the highest saddle over the lone guest on its site, with and without the cost of making the vacancy, and hold at low temperature while few guests are paired. But where a vacancy costs less than the binding energy, most guests on these sites are paired in equilibrium, so the one with equilibrium vacancies counts from the pair, and equals the migration barrier. Clusters aren't allowed for. A guest that prefers another sort of site has to pay that difference too. A removed host atom goes to a reservoir at either of two limits. Each is where the host meets that pure element (hexagonal close-packed Ru; diamond-cubic Si) or, if that comes first, where the other element's vacancies cost nothing. Each method has its own limits, which are named as in r²SCAN. These are outer bounds, which ignore antisites, the host's other compounds and any that the guest would form. A relaxation volume is by how much the defect would swell a free crystal, and directions are on the conventional cell's three axes.", "known_errors": "Against measurements, the main method's activation energies with equilibrium vacancies, taken at a pure element's chemical potential or midway between the two and not at these records' narrower limits, were 51% off on average (2.25 eV, and at worst 101% too high, for Mo in MoSi₂) for 10 cases in TiC, ZrC, NbC, NiAl, MoSi₂, TiSi₂, CoSi₂ and TiN, and 9 were too high. That misses our mark for the values. The other functionals erred alike. The cell's size and the search's limits explain a part. The rest, which wasn't tested, is probably that real samples are off stoichiometry, and diffuse by clusters of defects or along boundaries. So diffusion in a real film may be many decades faster. The barrier wasn't checked apart from the other terms. In tests, a final mesh 1.6 times as dense moved 9 barriers by 0.01 eV on average (0.4% of their size, and 0.03 eV at most), and 21 vacancies' formation energies by 0.03 eV on average (1.4% of their size, and 0.13 eV at most). Cells of twice the size moved 14 barriers by 0.09 eV on average (3.0% of their size, and 0.39 eV at most), and 12 vacancies' formation energies by 0.07 eV on average (2.3% of their size, and 0.29 eV at most). VASP in our DFT code's place moved 7 barriers by 0.01 eV on average (0.3% of their size, and 0.02 eV at most), and 4 vacancies' formation energies by 0.01 eV on average (0.3% of their size, and 0.02 eV at most). The search can miss a lower path or form. Of 53 routes that a test searched again, twice as hard and with other potentials, 4 ended with a saddle or a resting form over 0.1 eV lower, and 2 with one that much higher, by up to 23% of the barrier. Binding energies are less sure in proportion. The denser mesh moved 7 of them by 0.03 eV on average (9% of their size, and 0.06 eV at most), and the larger cells moved 10 by 0.04 eV (10%, and 0.14 eV at most).", "doubts": ["Some of these results are doubtful; see the notes after them."], "host": {"name": "CsCl-type RuSi", "structure": "CsCl type", "space_group": "Pm-3m (221)", "r²SCAN lattice constants, Å": [2.914, 2.914, 2.914], "r²SCAN bulk modulus, GPa": 279, "supercell": "108 sites, at least 12.36 Å from their images", "formation energy, eV per atom": {"r²SCAN": -0.65, "PBEsol": -0.71, "RPBE": -0.6, "optB86b-vdW": -0.59}, "r²SCAN mean Bader charges, e": {"Ru": -0.78, "Si": 0.78}, "r²SCAN chemical potentials, in eV from the pure elements'": {"Si-rich": {"Ru": -1.3, "Si": 0.0}}}, "values": {"migration barrier, eV": {"r²SCAN": 3.4, "PBEsol": 3.58, "RPBE": 3.15, "optB86b-vdW": 3.32}, "vacancy's formation energy, eV": {"against pure Ru": {"r²SCAN": 1.98, "PBEsol": 2.03, "RPBE": 1.86, "optB86b-vdW": 1.89}, "Ru-rich (where Si vacancies cost nothing)": {"PBEsol": 1.52, "RPBE": 1.13, "optB86b-vdW": 1.31}, "Si-rich": {"r²SCAN": 0.68, "PBEsol": 0.6, "RPBE": 0.66, "optB86b-vdW": 0.71}}, "activation energy with equilibrium vacancies, eV": {"Ru-rich (where Si vacancies cost nothing)": {"r²SCAN": 3.87, "PBEsol": 4.73, "RPBE": 3.9, "optB86b-vdW": 4.26}, "Si-rich": {"r²SCAN": 3.6, "PBEsol": 3.81, "RPBE": 3.43, "optB86b-vdW": 3.66}}, "binding energy of the lowest pair, eV": {"r²SCAN": 0.48, "PBEsol": 0.37, "RPBE": 0.38, "optB86b-vdW": 0.37}, "activation energy at a fixed concentration of vacancies, eV": {"r²SCAN": 2.92, "PBEsol": 3.21, "RPBE": 2.77, "optB86b-vdW": 2.95}, "r²SCAN binding energy of a pair 4.12 Å apart, eV": 0.48, "the path's highest hop that moves the guest": {"in which": "an atom of Si moves 2.4 Å and the guest moves 2.26 Å", "its top over the lowest pair, eV": {"r²SCAN": 1.66, "PBEsol": 1.75, "RPBE": 1.67, "optB86b-vdW": 1.82}}, "directions": "That barrier is for travel in all three dimensions."}, "rates": {"about": "Each is log₁₀ of a rate in s⁻¹, as ν exp(−E/kT) with that functional's energy. ν is 4.2 THz, the frequency in a sine-shaped well of the limiting hop's r²SCAN height, length and mass. That leaves out the entropy and the number of equivalent hops, which can add two or more decades, and an error of 0.1 eV is 0.75 decades at 400 °C.", "one pair's passages over the highest saddle": {"100 °C": {"r²SCAN": -33.2, "PBEsol": -35.8, "RPBE": -29.9, "optB86b-vdW": -32.3}, "400 °C": {"r²SCAN": -12.8, "PBEsol": -14.2, "RPBE": -11.0, "optB86b-vdW": -12.3}, "800 °C": {"r²SCAN": -3.3, "PBEsol": -4.2, "RPBE": -2.2, "optB86b-vdW": -3.0}}}, "the lowest form, in r²SCAN": {"form": "The guest is on a site of Ru, 0.11 Å from its centre. Empty site: Ru (4.0 Å from the guest).", "guest's nearest atoms' distances, Å": {"Si": [2.67, 2.67, 2.68, 2.68, 2.7, 2.7, 2.73, 2.73], "Ru": [2.9, 2.9, 2.95, 2.95, 2.99, 3.01]}, "guest's Bader charge, e": 1.11, "guest's Bader volume, Å³": 10.0, "guest's moment, μB": 0.0, "relaxation volume, Å³": 7.0, "atoms around the guest (x y z from it, Å)": "Si -1.62 -1.56 1.44; Si -1.62 1.57 1.44; Si 1.45 -1.55 -1.63; Si 1.45 1.55 -1.63; Si 1.67 1.34 1.65; Si 1.67 -1.32 1.65; Si -1.60 -1.51 -1.61; Si -1.60 1.52 -1.61; Ru -0.05 0.00 2.90; Ru 2.90 0.00 -0.08; Ru -0.12 -2.95 -0.14; Ru -0.12 2.95 -0.14; Ru -2.99 0.00 -0.09; Ru -0.08 0.00 -3.01"}, "the highest saddle, in r²SCAN": {"on a hop in which": "an atom of Ru moves 2.93 Å", "guest's nearest atoms' distances, Å": {"Si": [2.67, 2.67, 2.76, 2.78, 2.79, 2.79, 2.84, 2.87], "Ru": [2.79, 2.79, 2.91, 3.1, 3.18, 3.2]}, "guest's Bader charge, e": 1.15, "guest's Bader volume, Å³": 10.5, "guest's moment, μB": 0.0, "relaxation volume, Å³": 17.0, "atoms around the guest (x y z from it, Å)": "Si 1.85 -1.44 1.27; Si -1.28 -1.43 -1.86; Si 1.84 1.66 1.23; Si -1.24 1.66 -1.85; Si 1.70 -1.38 -1.72; Ru -2.75 0.14 -0.45; Si -1.41 2.05 1.27; Ru 0.45 0.09 2.76; Si -2.00 -0.20 2.00; Si 1.67 1.61 -1.69; Ru 0.35 -2.86 -0.37; Ru 0.26 3.07 -0.31; Ru 3.16 0.15 -0.25; Ru 0.23 0.15 -3.19"}, "path": {"about": "Energies here are r²SCAN's with the quicker settings, over form A, which is the lowest with the final ones. These hops can be repeated without end, and each round advances the guest by 2.06 Å along [0 1 1] on average.", "forms": {"A": {"energy, eV": 0.0, "form": "The guest is on a site of Ru, 0.11 Å from its centre. Empty site: Ru (4.0 Å from the guest)."}, "B": {"energy, eV": 0.02, "form": "The guest is on a site of Ru, 0.35 Å from its centre. Empty or shared sites: Si (2.2 Å from the guest), Ru (4.7 Å from the guest). An atom of Si (2.9 Å from the guest) lies off the sites, 2.37 Å from an atom of Ru."}, "C": {"energy, eV": 0.5, "form": "The guest is on a site of Si, 0.19 Å from its centre. Empty or shared site: Ru (2.3 Å from the guest). An atom of Si (2.8 Å from the guest) stands on a site of Ru."}}, "hops": [{"from": "A", "to": "B", "in which": "an atom of Ru moves 2.93 Å", "top, eV": 3.19}, {"from": "B", "to": "A", "in which": "an atom of Ru moves 2.93 Å", "top, eV": 3.19}, {"from": "A", "to": "C", "in which": "an atom of Si moves 2.4 Å and the guest moves 2.26 Å", "top, eV": 1.5}, {"from": "C", "to": "C", "in which": "an atom of Si moves 2.57 Å and an atom of Si moves 2.57 Å", "top, eV": 1.44}, {"from": "C", "to": "A", "in which": "an atom of Si moves 2.4 Å and the guest moves 2.26 Å", "top, eV": 1.5}]}, "notes_on_the_results": {"doubts": ["In r²SCAN the guest and a vacancy on the Ru sites still attract by 0.48 eV when 4.12 Å apart. If that comes from the cell's size, that site's solution, binding and activation energies are off by up to as much.", "A host atom's hop limits the path, and atoms can take wrong sites well under its top. Cycles with two host atoms on wrong sites weren't tried, so the barrier is an upper bound."]}, "run_times": ["r²SCAN relaxation of the perfect supercell, in our DFT code (108 atoms): 90 s on 16 vCPUs (Intel Xeon).", "r²SCAN single points at the full cutoff, on the fine mesh with a search for lower electronic states, and on the coarse mesh, in our DFT code, 8 runs (107 to 108 atoms): 39 to 54 s each on one H100.", "single points in PBEsol, RPBE, optB86b-vdW, in our DFT code, 4 runs (107 to 108 atoms): 10 to 25 s each on one H100.", "relaxations of a reference crystal or molecule in each functional, in our DFT code, 8 runs (2 to 8 atoms): 6 to 19 s each on 8 vCPUs (AMD EPYC, Intel Xeon 6975P-C).", "a search for forms and paths with the learned potential PET-OMat-S 1.0, which only proposes structures (107 atoms): 875 s on 8 vCPUs (AMD EPYC).", "a stretch of the search for the lowest path, which is many r²SCAN relaxations and elastic bands, in our DFT code (107 atoms): 112 s on one H100.", "a search for single sites' forms with the learned potential PET-OMat-S 1.0, which only proposes structures, 2 runs (107 to 108 atoms): 40 to 286 s each on 4 vCPUs (AMD EPYC, Intel Xeon).", "r²SCAN relaxations of one site, in our DFT code, 2 runs (107 to 108 atoms): 37 to 48 s each on 8 vCPUs (AMD EPYC, AMD EPYC 9755)."]}